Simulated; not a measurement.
{"formula": "MnRuSi2", "space_group": "P4/mmm", "property": "magnetic ground state among collinear orders", "method": {"name": "r²SCAN", "program": "dft", "known_error": "On metals of V to Ni other than oxides and halides in our tests, it told rightly whether a magnet has a net moment or is an antiferromagnet in 82 of 96, made strong magnets' net moments 14% too large on average, and gave moments to 13 of 22 that have no magnetic order. Its competing phases and elements may have used any of our builds. Put on one zero, their energies agreed within 0.13 meV per atom in nine of ten, but about one magnetic run in fifty ended in another state."}, "notes": ["The moments are spins alone, and a site's is that within a sphere whose radius is about 0.4 of its atom's shortest bond.", "Moments that are too large can reverse the polarisation's sign, as they do in iron.", "In our tests r²SCAN made most magnetic metals' net moments too large, a few by over half. A weak moment can be several times too large, and even a large one may not be real."], "caution": "Some of these results are doubtful; see the notes after them.", "structure": {"cell": {"a": 2.846, "c": 5.669}, "sites": [["Mn", "1a", 0, 0, 0], ["Ru", "1b", 0, 0, 0.5], ["Si", "2h", 0.5, 0.5, 0.233]], "relaxed_in": "r²SCAN", "starting_structure": "a calculated one from the Alexandria database"}, "values": {"magnetic_order": "ferromagnetic", "kind_of_order_is_decided_in_this_method": true, "net_moment_μB_per_formula_unit": 0.55, "magnetisation_T": 0.14, "site_moments_μB": {"Mn": 0.6}, "spin_polarisation_at_fermi_level_percent": -54, "list_of_orders": [{"order": "parallel spins", "energy_meV_per_magnetic_atom": 0}, {"order": "spins opposed in none of the Mn–Mn pairs at 2.85 Å and all at 5.66 Å", "energy_meV_per_magnetic_atom": 10.8}, {"order": "spins opposed in 1/4 of the Mn–Mn pairs at 2.85 Å and none at 5.66 Å (0.5 μB on Mn)", "energy_meV_per_magnetic_atom": 14.6}, {"order": "spins opposed in half of the Mn–Mn pairs at 2.85 Å and none at 5.66 Å (0.3 μB on Mn)", "energy_meV_per_magnetic_atom": 21}]}, "ground_state": {"method": "r²SCAN", "program": "dft", "energy_above_hull_meV_per_atom": 129}, "notes_on_the_results": {"notes": ["By their coarse meshes of k-points, the list's energies can be several meV off.", "The polarisation is averaged over about 0.1 eV, and is negative since it favours the minority spin.", "This is the lowest state found from 14 collinear starts. The list's distances and energies, per Mn, are from rougher runs with fewer k-points, on the structure relaxed from parallel spins. With the two compared states relaxed and with the full k-points, the best other state lies 11.3 meV per Mn higher. The list leaves out the state without moments, which lies at +22."]}}